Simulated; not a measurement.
{"formula": "BaSmCl5", "space_group": "C2/c", "property": "band gap", "method": {"name": "HSE06, without phonons or spin–orbit coupling", "program": "our DFT code"}, "notes": ["HSE06's band edges were sought on its k-mesh, at points where the ground state's bands lie at or near their edges, and where its own levels pointed to a narrower gap. So a place that symmetry doesn't fix is usually taken from those bands, and is only rough.", "Real 4f levels can lie within the gap, and absorb light below it.", "Coordinates of k are in the reciprocal axes of the conventional cell.", "The remaining notes are on the crystal's structure and ground state.", "Sm is calculated as trivalent, with its 4f electrons held in the core, so their moment and levels are left out. Its PAW file is pslibrary's, regenerated with an added f projector that was set by agreement with VASP.", "Sm's empty 4f level may really lie below the conduction band, and narrow the gap."], "structure": {"cell": {"a": 5.506, "b": 19.288, "c": 6.837, "beta": 92.95}, "sites": [["Ba", "4e", 0, 0.1727, 0.25], ["Sm", "4e", 0, 0.4222, 0.25], ["Cl", "4e", 0, 0.871, 0.25], ["Cl", "8f", 0.0072, 0.31, 0.9951], ["Cl", "8f", 0.2461, 0.4669, 0.5993]], "relaxed_in": "r²SCAN+rVV10", "starting_structure": "a calculated one from the Alexandria database"}, "values": {"band_gap_eV": 5.3, "gap_type": "indirect", "valence_top_at": "Γ", "conduction_bottom_at": "near k = (0.06, 0, −0.27)", "least_direct_gap_eV": 5.39, "least_direct_gap_at": "Γ"}, "ground_state": {"method": "r²SCAN+rVV10", "program": "our DFT code", "energy_above_hull_meV_per_atom": 0, "band_gap_eV": 4.39, "magnetic_order_without_4f_moments": "none"}, "notes_on_the_results": {"notes": ["At their nearest, the two edges' k-points lie 0.25 Å⁻¹ apart."], "on_the_method": {"known_error": "In our tests on ten ionic halides to which it gave 4 to 6 eV, HSE06 was 1.1 to 2.6 eV narrower than the measured band gap."}}, "run_times": {"this_property": ["Our DFT code, HSE06 single point with band energies (14 atoms, 15 k-points, bands at 7 k-points): 72 s on 16 vCPUs (AMD EPYC)."]}}